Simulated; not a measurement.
{"formula": "Ti8CO4", "space_group": "P-4m2", "property": "electron–phonon coupling and superconductivity", "method": {"name": "An attempt at harmonic phonons and their coupling to the electrons by linear response in r²SCAN, without spin–orbit coupling", "program": "dft", "known_error": "In our tests, several metals that have been made had an imaginary phonon in PBEsol, and of the 48 that didn't, three had one in r²SCAN."}, "structure": {"cell": {"a": 4.23, "c": 8.37}, "sites": [["Ti", "2e", 0, 0, 0.2499], ["Ti", "2f", 0.5, 0.5, 0.2564], ["Ti", "2g", 0, 0.5, 0.0033], ["Ti", "2g", 0, 0.5, 0.5003], ["C", "1a", 0, 0, 0], ["O", "1b", 0.5, 0.5, 0], ["O", "1c", 0.5, 0.5, 0.5], ["O", "2g", 0, 0.5, 0.2509]], "relaxed_in": "r²SCAN", "starting_structure": "a calculated one, made by putting other elements into a structure from the Materials Project or the Crystallography Open Database and relaxing it with the learned potential PET-OMat"}, "values": {"electron_phonon_coupling_lambda": null, "superconducting_temperature_K": null}, "ground_state": {"method": "r²SCAN", "program": "dft", "energy_above_hull_meV_per_atom": 106, "magnetic_order": "none"}, "notes_on_the_results": {"notes": ["No value is given. In r²SCAN it has an imaginary harmonic phonon, of 9.2i meV at Γ. The crystal may distort, or be held by its atoms' own motion, or the functional may be wrong. In that phonon, Ti has 49% of the atoms' mean square displacement and O 48%. That displacement is 100% along c. Of the mean square motion between Ti and its nearest neighbours (O and C), 1% is along the bonds and the rest across them."]}, "run_times": {"this_property": ["r²SCAN single point, 2 runs (13 atoms): 11 s (64 k-points) and 37 s (576 k-points) on 4 vCPUs (Intel Xeon).", "r²SCAN relaxation (13 atoms, 294 k-points, 2 steps): 11 s on 16 vCPUs (Intel Xeon).", "r²SCAN DFPT electron–phonon coupling with its ground state, Boltzmann resistivity and Eliashberg equations, stopped early after an imaginary phonon (13 atoms, 216 k-points, 8-point q-mesh): 6.7 min on 60 vCPUs (Intel Xeon).", "Together these used 6.8 vCPU-hours."]}}